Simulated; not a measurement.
{"formula": "HfCr4Al", "space_group": "F-43m", "property": "altermagnetism and spin splitting", "method": {"name": "r²SCAN", "program": "dft", "known_error": "Its classing of a given order agreed with a second analysis for all 137 antiferromagnets in our tests, so it is as sure as the calculated order and structure."}, "notes": ["The values leave out spin–orbit coupling.", "The remaining notes are on the crystal's structure and ground state.", "r²SCAN puts the magnetic metals Cr, Fe and Co too low in energy beside many of their compounds, so one that has been made can seem unstable, most of all where that element is among its competing phases.", "r²SCAN can give a metal moments that are too large, or that the real one lacks, and can choose the wrong order."], "caution": "The crystal's structure or ground state is in some doubt; see the notes after the results.", "structure": {"cell": {"a": 7.158}, "sites": [["Hf", "4a", 0, 0, 0], ["Cr", "16e", 0.6245, 0.6245, 0.6245], ["Al", "4c", 0.25, 0.25, 0.25]], "relaxed_in": "r²SCAN", "starting_structure": "a calculated one from the Alexandria database"}, "values": {"is_altermagnet": false, "largest_spin_moment_within_a_sphere_μB": 2.46, "best_other_order_less_best_altermagnet_meV_per_magnetic_atom": -18}, "ground_state": {"method": "r²SCAN", "program": "dft", "energy_above_hull_meV_per_atom": 289, "magnetic_order": "antiferromagnetic"}, "notes_on_the_results": {"notes": ["In the calculated order, spins are opposed in 2/3 of the Cr–Cr pairs at 2.52 Å and in 2/3 at 2.54 Å. The real crystal's pattern can be another.", "It isn't an altermagnet, since a translation takes one spin's atoms to the other's, which makes the two spins' bands the same at every k-point. Of the orders that were searched, the best altermagnet lies 18 meV per Cr higher. That compares the best order of each sort on the structure and k-points of the search's rougher runs, and so leaves out what each gains by relaxing.", "The remaining notes are on the crystal's structure and ground state.", "In its magnetic order, a distortion strains the crystal by up to 2.1% and shifts atoms by up to 0.09 Å, which is averaged out in the structure that is given."]}}